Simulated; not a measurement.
{"formula": "Sr4BiO6", "space_group": "R-3c", "property": "dielectric response", "method": {"name": "PBEsol perturbation theory, at 0 K", "program": "dft", "known_error": "In our tests of PBEsol on magnetic insulators, nearly all with a U, the electronic permittivity was typically 17% above the measured one (17 crystals, whose mean errors ran from 5 to 40%), and the static one typically 15% off, mostly too high, and at worst by about 43% (19, many measured at room temperature)."}, "notes": ["HSE06, or a U, can also open a gap in a crystal that is really a metal, and an insulator's response then doesn't apply to it.", "The remaining notes are on the crystal's structure and ground state.", "Without a U, r²SCAN can turn an insulating oxide or halide with moments into a metal.", "r²SCAN can give a metal moments that are too large, or that the real one lacks, and can choose the wrong order."], "caution": "Some of these results are doubtful; see the notes after them.", "structure": {"cell": {"a": 10.137, "c": 12.242}, "sites": [["Sr", "6a", 0, 0, 0.25], ["Sr", "18e", 0.3562, 0, 0.25], ["Bi", "6b", 0, 0, 0], ["O", "36f", 0.0323, 0.1936, 0.3924]], "relaxed_in": "r²SCAN", "starting_structure": "a calculated one from the Alexandria database"}, "values": {"static_permittivity": null, "electronic_permittivity": null, "ionic_permittivity": null, "refractive_index": null, "principal_refractive_indices": null, "birefringence": null, "reflectance_below_the_gap": null, "electronic_polarisability_Å3_per_formula_unit": null, "static_permittivity_tensor": null, "electronic_permittivity_tensor": null, "born_charges_e": null, "infrared_active_frequencies_cm-1": null, "permittivity_that_each_adds": null, "other_optical_frequencies_cm-1": null, "highest_polar_longitudinal_frequency_cm-1": null}, "ground_state": {"method": "r²SCAN", "program": "dft", "energy_above_hull_meV_per_atom": 93, "magnetic_order": "ferromagnetic", "kind_of_order_is_decided_in_this_method": false}, "notes_on_the_results": {"notes": ["No permittivity is given. In r²SCAN the gap is under 0.3 eV, so the crystal was relaxed again in PBEsol. These results are for that crystal, and the structure that is given is the one from which it began. The new cell is 1.8% smaller. In PBEsol the crystal has no gap, so it screens a steady field completely.", "The crystal has no gap in r²SCAN, and a separate run found one of 0.22 eV in HSE06. Spin–orbit coupling, which is left out, may narrow or close this gap. In our tests on 266 insulators with bismuth, it took 0.45 eV off the gap in the median, and up to 1.7.", "The remaining notes are on the crystal's structure and ground state.", "The magnetic order is undecided, since no order with opposed spins was tried.", "The ground state's Fermi level lies about 0.9 eV above a gap of about 1.1 eV, with 2 electrons between them for every 22 atoms, and about 0.7 eV below a gap of about 1.9 eV, with 2 holes between them for every 22 atoms.", "By the formula's charges, its Bi has a partly filled s shell, so in the real crystal those ions may split into two valences, and have no moments. In our tests the lowest forms of BaBiO₃, SrBiO₃ and BiO₂ had two Bi sites and no moments."]}, "run_times": {"this_property": ["PBEsol single point (22 atoms, 32 k-points, spin-polarised): 13 s on 4 vCPUs (AMD EPYC).", "PBEsol single point (22 atoms, 256 k-points, spin-polarised): 18 s on 16 vCPUs (AMD EPYC).", "PBEsol relaxation (22 atoms, 108 k-points, spin-polarised, 6 steps): 15 s on 16 vCPUs (AMD EPYC).", "PBEsol single point with band energies, 3 runs (22 atoms, 256 k-points, spin-polarised): from 17 s (bands at 7 k-points) to 37 s (bands at 100 k-points) on 16 vCPUs (AMD EPYC), summing to 75 s.", "Together these used 30 vCPU-minutes."]}}